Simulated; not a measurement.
{"formula": "Cu3NbSe4", "space_group": "P-43m", "property": "relaxed structure and ground state", "method": {"name": "PBE+D3", "program": "dft", "in_general": "The crystal is relaxed with density functional theory in a plane-wave PAW code, using PBE+D3, with spin. That is PBE, a GGA functional, with the D3(BJ) correction for dispersion forces. DFT starts from a learned potential's guess (PET-MAD or PET-OMat) where that lies near the starting structure, and from the starting structure too where the guess goes far. A few collinear magnetic orders are tried wherever a moment survives, and the relaxation keeps the starting symmetry unless such an order lowers it. All this is at 0 K, for perfectly ordered crystals, without zero-point energy, spin–orbit coupling or a Hubbard U."}, "values": {"volume_Å3_per_atom": 21.67, "density_g_per_cm3": 5.74, "formation_energy_eV_per_atom": -0.416, "band_gap_eV": 1.33, "least_direct_gap_eV": 1.75, "magnetic_order": "none"}, "structure": {"cell": {"a": 5.576}, "sites": [["Cu", "3c", 0, 0.5, 0.5], ["Nb", "1b", 0.5, 0.5, 0.5], ["Se", "4e", 0.2449, 0.2449, 0.2449]], "relaxed_in": "PBE+D3", "starting_structure": "a calculated one from the Materials Project", "before_relaxation": {"space_group": "P-43m", "cell": {"a": 5.665}, "sites": [["Cu", "3c", 0, 0.5, 0.5], ["Nb", "1b", 0.5, 0.5, 0.5], ["Se", "4e", 0.2499, 0.2499, 0.2499]]}}, "notes_on_the_results": {"notes": ["Relaxed Cu₃NbSe₄: space group P-43m, 8 atoms in the primitive cell, 21.67 Å³ per atom, 5.74 g/cm³", "Neighbours: Cu has 4 Se at 2.43 Å and 2 Nb at 2.79 Å [CuSe₄ tetrahedron]. Nb has 4 Se at 2.46 Å and 6 Cu at 2.79 Å [NbSe₄ tetrahedron]. Se has 3 Cu at 2.43 Å and 1 Nb at 2.46 Å. The shortest Cu–Cu distance is 3.94 Å.", "Formation energy: −0.416 eV per atom, from fcc Cu (space group Fm-3m), bcc Nb (space group Im-3m) and trigonal Se (space group P3_121).", "Magnetism: no moments survive from a start with parallel spins.", "Band gap (PBE+D3): 1.33 eV, indirect, from R to X. The least direct gap is 1.75 eV, at X."]}, "run_times": {"this_calculation": ["PBE+D3 single point, 2 runs (8 atoms): 6 s (54 k-points, spin-polarised) and 8 s (256 k-points) on 4 vCPUs (AMD EPYC).", "PBE+D3 relaxation (8 atoms, 54 k-points, 5 steps): 9 s on 4 vCPUs (AMD EPYC).", "PBE+D3 single point with band energies, 2 runs (8 atoms, 54 k-points): 6 s (bands at 21 k-points) and 11 s (bands at 36 k-points) on 4 vCPUs (AMD EPYC).", "s-dftd3, D3 dispersion energies at several volumes (8 atoms): 1 s on 4 vCPUs (AMD EPYC).", "Together these used 2.7 vCPU-minutes."]}}